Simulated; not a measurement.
{"formula": "Ga2TeSe4", "space_group": "I4/m", "property": "electric field gradients and quadrupole couplings", "method": {"name": "r²SCAN+rVV10", "program": "dft", "known_error": "In our tests on 74 crystals, 83 quadrupole couplings of various elements lay typically 10% from the measured ones, and within 25% four times in five, though small ones can be far off."}, "notes": ["The gradients are for atoms at rest. Vzz is the tensor's principal value of largest size. A coupling is the size of eQVzz/h, for the isotope's tabulated quadrupole moment Q (Stone, IAEA, INDC(NDS)-0833, 2021).", "Spin–orbit coupling is left out, which can move the gradients at and beside Te. In our tests it moved some heavy elements' by next to nothing, and Bi's in Bi₂Se₃ by over half.", "The remaining notes are on the crystal's structure and ground state.", "The gap in r²SCAN+rVV10 is typically 20 to 30% too narrow, by our tests."], "structure": {"cell": {"a": 7.509, "c": 6.402}, "sites": [["Ga", "4d", 0, 0.5, 0.25], ["Te", "2a", 0, 0, 0], ["Se", "8h", 0.1769, 0.3329, 0]], "relaxed_in": "r²SCAN+rVV10", "starting_structure": "a calculated one, made by putting other elements into a structure from the Materials Project or the Crystallography Open Database and relaxing it with the learned potential PET-OMat"}, "values": {"sites": {"Ga": {"Vzz_1e21_V_per_m2": -1.99, "asymmetry": 0.0, "Vzz_axis": "along c", "isotope": "69Ga", "quadrupole_coupling_size_MHz": 8.22, "highest_NQR_line_MHz": 4.11}, "Te": {"Vzz_1e21_V_per_m2": -127, "asymmetry": 0.0}, "Se": {"Vzz_1e21_V_per_m2": -11.4, "asymmetry": 0.13}}}, "ground_state": {"method": "r²SCAN+rVV10", "program": "dft", "energy_above_hull_meV_per_atom": 0, "magnetic_order": "none"}, "notes_on_the_results": {"notes": ["By Löwdin's projections, Ga's p orbital along the axis of Vzz holds 0.56 electrons, and the two across it 0.58 each on average. These counts move charge from anions to cations, so they compare only between sites with like neighbours, and to about 0.03 electron. In our tests an imbalance of under 0.2 electron followed the gradient poorly."]}, "run_times": {"this_property": ["r²SCAN+rVV10 single point with electric field gradients (7 atoms, 6×6×6 k-mesh): 11 s on 4 vCPUs (AMD EPYC).", "r²SCAN+rVV10 single point (7 atoms, 6×6×6 k-mesh): 19 s on 4 vCPUs (AMD EPYC).", "Together these used 2.0 vCPU-minutes."]}}